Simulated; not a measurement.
{"formula": "Na2Ge(OH)6", "space_group": "R-3", "property": "spin–orbit splittings at the band edges", "method": {"name": "r²SCAN with spin–orbit coupling", "program": "dft", "known_error": "In our tests on 11 semiconductors with no atom heavier than tellurium, r²SCAN's split-off energies were typically 5% under the measured ones (in Carrier and Wei, arXiv:cond-mat/0403409), while its gaps are usually too narrow, and its spin splittings have had only one test against measurement (Sakano et al., arXiv:1205.3005)."}, "notes": ["The bands, and so the gap, were made self-consistent with spin–orbit coupling, with no atom moved.", "The crystal has an inversion, which with time reversal keeps every level twofold, so no band's spins are split.", "Coordinates of k are in the reciprocal axes of the conventional cell.", "The remaining notes are on the crystal's structure and ground state.", "The gap in r²SCAN+rVV10 is typically 20 to 30% too narrow, by our tests."], "structure": {"cell": {"a": 5.701, "c": 13.258}, "sites": [["Na", "6c", 0, 0, 0.3053], ["Ge", "3a", 0, 0, 0], ["O", "18f", 0.0353, 0.4221, 0.7474], ["H", "18f", 0.022, 0.5333, 0.8001]], "relaxed_in": "r²SCAN+rVV10", "starting_structure": "a calculated one, made by putting other elements into a structure from the Materials Project or the Crystallography Open Database and relaxing it with the learned potential PET-OMat"}, "values": {"r²SCAN_gap_without_the_coupling_eV": 5.04, "r²SCAN_gap_with_the_coupling_eV": 5.03, "valence_top_at": "near k = (0.06, 0.06, 0.31)", "conduction_bottom_at": "Γ", "valence_spin_splitting_meV": 0, "valence_spin_splitting_coefficient_α_eV_Å": 0, "conduction_spin_splitting_meV": 0, "conduction_spin_splitting_coefficient_α_eV_Å": 0}, "ground_state": {"method": "r²SCAN+rVV10", "program": "dft", "energy_above_hull_meV_per_atom": 0, "magnetic_order": "none"}, "notes_on_the_results": {"notes": ["Without the coupling, neither edge is a threefold level that lies clear of the other bands, so no split-off energy is given."]}, "run_times": {"this_property": ["r²SCAN single point, 2 runs (15 atoms): 5 s (4×4×4 k-mesh) and 13 s (7×7×7 k-mesh) on 4 vCPUs (Intel Xeon).", "r²SCAN single point with band energies, 2 runs (15 atoms, 4×4×4 k-mesh): 5 s (bands at 3 k-points) and 17 s (bands at 90 k-points) on 4 vCPUs (Intel Xeon).", "r²SCAN+SOC single point with band energies (15 atoms, 4×4×4 k-mesh, with a search for the band edges over many further k-points): 6 s on 16 vCPUs (Intel Xeon).", "Together these used 4.3 vCPU-minutes."]}}